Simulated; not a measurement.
{"material": "amorphous Ge₄₃Si₂₁S₃₆", "family": "infrared chalcogenide glasses", "design": {"base": "Ge", "second": "Si", "second_percent": 21, "third": "S", "third_percent": 36, "fourth": null, "fourth_percent": 0}, "nominal_atomic_percent": {"Ge": 43.0, "S": 36.0, "Si": 21.0}, "method": "One cell of this glass, which learned potentials quenched from the melt and DFT then relaxed. One cell's values scatter about the glass's. The melts were cooled under a load, which was chosen to bring six trial glasses near their measured densities. So fast a quench leaves more disorder than a real glass has, and the composition may really crystallise or unmix. VASP then calculated the cells in r²SCAN+rVV10 at one k-point, without spin. A cell counts as relaxed if no force is over 0.15 eV/Å. A learned potential proposes how the ions follow a strain or a field, and directions in which it slides are pinned. That can leave one cell's modulus a fifth too high. The moduli are Voigt's averages, an upper bound. Neighbours are counted within 0.4 Å of the sum of their covalent radii but not across four-membered rings, and their means are over the atoms. The mean bond length averages each kind of bond's median. The formation energy is from the elements' crystals and molecules, whose runs had their own cutoff and k-meshes, with no correction. The electrons' responses are plain r²SCAN's. The spectrum is of independent electrons on a finer mesh, with the empty bands raised by HSE06's shift. Tauc's line is fitted where α is 100,000 to 400,000 per cm. The index is at 1550 nm, from that spectrum alone. The index leaves out the defects' absorption, below the Tauc gap or under 0.25 eV in r²SCAN. A nearly gapless cell's index can be a fifth from the others'.", "check_against_measurements": {"summary": "Against measurements on chalcogenide films and glasses, this method's mean error, and its root-mean-square error in a change, were: density 3% low and 4% (32 cases, and 1 with no value); Young's modulus 14% low and 20% (32 cases); index 7% high and 11% (18 cases); dielectric constant κ 4% high and 24% (8 cases, and 2 with no value); Tauc gap 22% low and 29% (27 cases). Over amorphous materials of all sorts, they were 1% high and 2% for 50 bond lengths, and 1% high and 13% for 53 coordination numbers. Between like materials the Tauc gap did no better than predicting no change. There were too few cases to judge dielectric constant κ. No formation energy or thermal conductivity was compared.", "properties": {"density": {"bar": "met", "least_change_taken_as_resolved": "10%"}, "Young's modulus": {"bar": "missed, with an error in a change of 20%, against a bar of 13% and 44% for predicting no change", "least_change_taken_as_resolved": "22%"}, "refractive index": {"bar": "missed, with an error in a change of 11%, against a bar of 3.5% and 22% for predicting no change", "least_change_taken_as_resolved": "13%"}, "mean bond length": {"bar": "missed, with an error in a change of 2.7% among films, against a bar of 2% and 22% for predicting no change", "least_change_taken_as_resolved": "4%"}, "mean coordination number": {"bar": "missed, with an error in a change of 13% (15% among films), against a bar of 10% and 69% for predicting no change", "least_change_taken_as_resolved": "17%"}}, "failed": {"Tauc gap, between like materials": "an error in a change of 29%, against a bar of 9% and 24% for predicting no change"}}, "atoms_in_the_cell": {"Ge": 43, "S": 36, "Si": 21}, "density_g_per_cm3": 3.364, "youngs_modulus_gpa": 53.736, "mean_coordination": 3.3, "mean_bond_length_angstrom": 2.343, "formation_energy_ev_per_atom": -0.158, "bulk_modulus_gpa": 33.489, "shear_modulus_gpa": 21.799, "failures": [], "structure_from_the_learned_potential": {"cubic_cell_side_angstrom": 13.441, "positions_angstrom": {"Ge": [[1.176, 6.205, 13.251], [1.813, 0.381, 5.458], [6.272, 2.096, 0.983], [4.354, 2.033, 8.587], [9.38, 10.858, 6.492], [4.549, 3.87, 6.914], [6.832, 3.758, 6.062], [0.43, 3.333, 2.737], [2.765, 10.446, 0.625], [4.82, 4.815, 11.601], [0.771, 8.914, 13.281], [5.621, 10.799, 11.083], [6.214, 5.698, 9.73], [4.439, 6.068, 8.056], [1.934, 12.234, 2.144], [2.595, 0.243, 7.873], [3.84, 0.625, 12.234], [2.938, 0.876, 1.075], [3.622, 2.789, 10.819], [7.108, 11.929, 0.708], [6.975, 6.171, 1.168], [1.326, 3.423, 10.257], [6.518, 4.187, 13.187], [3.429, 11.606, 11.971], [13.021, 0.271, 0.047], [6.245, 0.468, 12.587], [8.058, 2.847, 2.418], [12.128, 10.205, 0.551], [0.343, 13.073, 11.193], [12.839, 12.176, 1.976], [7.397, 1.914, 4.551], [0.329, 3.899, 12.422], [2.302, 2.36, 4.036], [0.945, 2.207, 0.647], [7.641, 4.009, 8.405], [2.432, 11.159, 8.108], [9.692, 0.478, 11.407], [10.205, 9.085, 1.676], [0.843, 1.225, 9.388], [4.628, 7.091, 1.209], [8.939, 7.473, 0.324], [11.578, 12.534, 10.467], [3.497, 6.743, 12.442]], "S": [[6.865, 1.781, 8.965], [5.406, 0.87, 4.257], [5.449, 10.354, 3.193], [8.247, 3.607, 11.799], [0.754, 9.251, 11.019], [2.717, 12.097, 4.284], [10.493, 9.298, 10.6], [11.241, 6.824, 4.518], [6.421, 9.799, 13.276], [7.096, 5.635, 4.901], [7.554, 11.779, 5.236], [7.503, 9.38, 8.725], [4.543, 4.174, 2.338], [2.307, 6.616, 8.763], [4.838, 7.971, 6.892], [10.69, 5.97, 11.131], [8.171, 8.474, 4.554], [9.846, 3.519, 8.748], [11.142, 10.31, 4.948], [4.691, 8.684, 10.436], [2.92, 6.182, 4.872], [8.96, 11.951, 12.426], [10.745, 6.103, 0.902], [4.808, 11.259, 8.226], [9.907, 13.408, 6.717], [10.309, 0.181, 3.14], [1.158, 5.607, 2.146], [11.956, 11.575, 8.428], [13.063, 13.113, 5.426], [0.896, 3.895, 6.686], [9.253, 6.76, 7.982], [12.319, 1.648, 8.359], [10.777, 2.957, 5.238], [11.574, 3.34, 12.173], [8.892, 10.905, 2.182], [12.481, 6.103, 8.219]], "Si": [[0.911, 5.028, 8.519], [7.604, 1.707, 11.069], [9.641, 1.143, 4.918], [10.858, 10.83, 12.002], [4.855, 9.439, 1.327], [2.679, 4.125, 5.553], [3.263, 5.819, 2.81], [7.528, 10.336, 3.746], [10.393, 5.601, 2.957], [10.238, 1.979, 1.932], [8.069, 5.153, 3.052], [11.026, 1.526, 13.152], [11.453, 3.513, 3.241], [7.899, 7.446, 9.544], [5.369, 9.245, 8.509], [12.029, 13.342, 7.241], [1.647, 11.15, 10.532], [10.601, 5.501, 9.062], [4.393, 1.991, 2.664], [9.388, 7.636, 11.36], [10.268, 8.647, 4.036]]}}, "structure_relaxed_by_dft": {"cubic_cell_side_angstrom": 13.394, "positions_angstrom": {"Ge": [[1.285, 6.101, 13.244], [1.776, 0.366, 5.472], [6.207, 2.138, 1.15], [4.36, 1.955, 8.591], [9.35, 10.926, 6.401], [4.453, 3.833, 6.926], [6.764, 3.793, 6.023], [0.41, 3.319, 2.797], [2.808, 10.373, 0.518], [4.832, 4.836, 11.578], [0.881, 8.777, 13.113], [5.71, 10.874, 10.624], [6.217, 5.678, 9.67], [4.376, 6.015, 8.077], [1.88, 12.131, 2.099], [2.6, 0.193, 7.853], [3.858, 0.496, 12.286], [2.937, 0.826, 1.154], [3.789, 2.679, 10.864], [7.378, 11.713, 0.203], [6.979, 6.122, 1.134], [1.498, 3.334, 10.305], [6.516, 4.103, 13.114], [3.558, 11.443, 11.779], [12.989, 0.22, 0.074], [6.277, 0.475, 12.791], [8.078, 2.876, 2.461], [12.218, 10.059, 0.476], [0.47, 12.993, 11.193], [12.742, 12.056, 1.979], [7.345, 1.924, 4.573], [0.392, 3.848, 12.419], [2.242, 2.374, 4.151], [0.955, 2.175, 0.717], [7.576, 3.902, 8.398], [2.346, 11.067, 8.01], [9.783, 0.399, 11.295], [10.399, 8.632, 1.419], [0.916, 1.197, 9.39], [4.64, 7.006, 1.305], [8.304, 8.026, 0.145], [11.692, 12.394, 10.406], [3.513, 6.807, 12.408]], "S": [[6.858, 1.629, 8.922], [5.389, 0.801, 4.302], [5.301, 10.741, 2.928], [8.21, 3.354, 11.737], [0.751, 9.164, 10.859], [2.614, 12.01, 4.295], [10.628, 9.031, 10.439], [10.979, 7.025, 4.61], [6.471, 9.576, 13.202], [7.175, 5.71, 4.919], [7.411, 11.781, 5.288], [7.477, 9.201, 8.194], [4.577, 4.117, 2.491], [2.301, 6.624, 8.859], [4.608, 7.896, 6.806], [9.935, 5.835, 11.389], [7.881, 8.616, 4.01], [9.784, 3.436, 8.772], [10.861, 10.495, 4.593], [4.903, 8.63, 10.34], [2.866, 6.148, 4.928], [9.056, 11.636, 12.0], [11.066, 6.449, 1.108], [4.784, 11.194, 8.257], [9.862, 0.073, 6.776], [10.416, 0.294, 3.274], [1.158, 5.572, 2.212], [12.037, 11.529, 8.332], [12.96, 13.161, 5.408], [0.64, 4.136, 6.727], [9.418, 6.695, 8.013], [12.315, 1.663, 8.42], [10.678, 3.125, 5.273], [11.549, 3.347, 12.147], [8.642, 11.405, 2.004], [12.543, 5.96, 9.377]], "Si": [[0.958, 4.984, 8.673], [7.617, 1.461, 11.027], [9.618, 1.256, 4.981], [11.041, 10.574, 11.818], [4.842, 9.375, 1.348], [2.495, 4.142, 5.66], [3.249, 5.734, 2.882], [7.344, 10.634, 3.555], [10.447, 5.7, 3.011], [10.251, 2.011, 1.973], [8.125, 5.193, 3.043], [11.017, 1.509, 13.117], [11.438, 3.587, 3.276], [7.854, 7.431, 9.329], [5.347, 9.133, 8.338], [12.001, 13.358, 7.248], [1.691, 11.042, 10.417], [10.452, 5.384, 9.346], [4.264, 1.954, 2.791], [9.095, 7.776, 11.245], [10.027, 8.759, 3.79]]}}, "run_times": ["melt and quench on a learned NEP in LAMMPS, and an anneal on PET-MAD-S 1.6, 6 runs (100 atoms): 1,451 to 1,481 s each on 4 vCPUs (AMD EPYC).", "r²SCAN+rVV10 relaxation in VASP, 6 runs (100 atoms): 286 to 1,272 s each on 16 vCPUs (AMD EPYC, Intel Xeon).", "r²SCAN response to a field in VASP, 2 runs (100 atoms): 1,185 to 2,163 s each on 16 vCPUs (AMD EPYC).", "r²SCAN+rVV10 force constants in VASP, 2 runs (100 atoms): 386 to 551 s each on 16 vCPUs (AMD EPYC).", "r²SCAN+rVV10 elastic constants in VASP, 6 runs (100 atoms): 746 to 1,012 s each on 16 vCPUs (AMD EPYC, Intel Xeon).", "HSE06 levels in VASP, 4 runs (100 atoms): 118 to 162 s each on 16 vCPUs (AMD EPYC, Intel Xeon).", "r²SCAN optical spectrum in VASP, 4 runs (100 atoms): 278 to 536 s each on 16 vCPUs (AMD EPYC, Intel Xeon).", "r²SCAN response to a field in VASP, with no result, 2 runs: 44 to 106 s each on 16 vCPUs (AMD EPYC, Intel Xeon)."]}